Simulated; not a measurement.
{"formula": "Y5Si3H", "space_group": "P6_3/mcm", "property": "plasma frequency and Fermi velocity", "method": {"name": "r²SCAN", "program": "The DFT code and BoltzTraP2 26.3.1", "known_error": "In our tests on 28 metals, its plasma frequencies missed the measured ones by 13% in the median and were mostly too high, most of all in the magnets Fe and FeSn, at 1.7 and 2.6 times the measured."}, "notes": ["BoltzTraP2 interpolated the bands from 5704 irreducible k-points. The sums over the Fermi surface are at 300 K, without spin–orbit coupling. The plasma frequency is Drude's, unscreened. All electrons are taken to have one mean free path λ, which isn't calculated. Correlations that make electrons heavier are left out."], "structure": {"cell": {"a": 8.472, "c": 6.263}, "sites": [["Y", "4d", "1/3", "2/3", 0], ["Y", "6g", 0.2509, 0, 0.25], ["Si", "6g", 0.6128, 0, 0.25], ["H", "2b", 0, 0, 0]], "relaxed_in": "r²SCAN", "starting_structure": "a calculated one from the Materials Project"}, "values": {"plasma_frequency_eV": 2.15, "rms_fermi_velocity_1e5_m_per_s": 2.86, "resistivity_times_mean_free_path_1e-16_ohm_m2": 32.2, "lowest_plasma_frequency_eV": 1.8, "highest_plasma_frequency_eV": 2.71, "resistivity_times_mean_free_path_along_best_axis_1e-16_ohm_m2": 21.3, "resistivity_times_mean_free_path_along_worst_axis_1e-16_ohm_m2": 43.4}, "ground_state": {"method": "r²SCAN", "program": "dft", "energy_above_hull_meV_per_atom": 6, "magnetic_order": "none"}, "notes_on_the_results": {"notes": ["The plasma frequency is 1.80 eV in the ab plane and 2.71 along c, with a root mean square of 2.15. On their own k-mesh, these sums have 0.47 states per eV and atom at the Fermi level.", "The resistivity times λ is 43.4 × 10⁻¹⁶ Ω m² in the ab plane and 21.3 along c, with a harmonic mean of 32.2."]}, "run_times": {"this_property": ["r²SCAN single point with band energies, 17 runs (18 atoms, 175 k-points): from 10 s (bands at 35 k-points) to 90 s (bands at 1,426 k-points) on 16 vCPUs (AMD EPYC), summing to 11 min.", "BoltzTraP2, band interpolation and Boltzmann transport, 6 runs (18 atoms, 8 bands): from 2 s (35 irreducible k-points) to 36 s (2,112 irreducible k-points) on 4 vCPUs (Intel Xeon), summing to 52 s.", "BoltzTraP2, band interpolation and Boltzmann transport (18 atoms, 8 bands, 5,704 irreducible k-points): 3.2 min on 32 vCPUs (Intel Xeon).", "Together these used 4.8 vCPU-hours."]}}